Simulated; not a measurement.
{"formula": "La3Pd2CuIn3", "space_group": "P-62m", "property": "surface energy and work function", "of": {"face": "(1 0 -1 0)", "termination": "La, with Pd at 0.55 Å beneath it as cut"}, "method": {"name": "r²SCAN on a slab", "program": "dft", "known_error": "In our r²SCAN tests, work functions were 0.2 eV too low on average and up to 0.7 (37 faces of 16 crystals), and five elements' mean surface energies within 21% of measurement; compounds' are untested."}, "notes": ["The surface stress is rough: in our test on one face of a metal, it went from 0.8 to 1.9 N/m with the mesh and the thickness.", "The cut breaks 12.4 La–In (3.39 Å), 12.4 La–La (4.01 Å), 12.4 La–Pd (3.12 Å) and 6.2 Pd–In (3.00 Å) bonds per nm², for the two new faces together.", "The slab is bare and stoichiometric. A learned potential (PET-OMat) chose its cut and starting positions, from which r²SCAN relaxed it. A reconstruction may have been missed, and no other thickness was tried."], "structure": {"cell": {"a": 7.696, "c": 4.19}, "sites": [["La", "3f", 0.416, 0, 0], ["Pd", "2d", "1/3", "2/3", 0.5], ["Cu", "1a", 0, 0, 0], ["In", "3g", 0.7623, 0, 0.5]], "relaxed_in": "r²SCAN", "starting_structure": "a calculated one from the Open Quantum Materials Database", "slab": {"atoms": 18, "thickness_A": 13.3, "surface_cell": {"a": 4.19, "b": 7.7, "gamma": 90.0}}}, "values": {"surface_energy_J_per_m2": 1.13, "work_function_eV": 2.67, "tensile_surface_stress_averaged_over_directions_N_per_m": 0.9, "outer_atoms_move_out_from_slab_middle_A": {"La": -0.21}}, "ground_state": {"method": "r²SCAN", "program": "dft", "energy_above_hull_meV_per_atom": 0, "magnetic_order": "none"}, "run_times": {"this_property": ["The learned potential PET-OMat, first guess at the structure, which DFT may not use (9 atoms): 9 s on 4 vCPUs (AMD EPYC).", "The learned potential PET-OMat, screening and relaxations of candidate slabs, 3 runs (at most 112 atoms): from 28 s (1 face) to 3.1 min (10 faces) on 16 vCPUs (AMD EPYC), summing to 4.1 min.", "r²SCAN relaxation in a fixed cell, 4 runs (cell with vacuum): from 19 s (27 atoms, 25 k-points, 4 steps) to 6.7 min (72 atoms, 15 k-points, 6 steps) on 16 vCPUs (AMD EPYC), summing to 8.5 min.", "r²SCAN single point, 5 runs: from 22 s (18 atoms, 104 k-points, cell with vacuum) to 5.4 min (72 atoms, 28 k-points, cell with vacuum) on 16 vCPUs, summing to 12 min.", "r²SCAN single point, 3 runs (9 atoms): from 57 s (1,024 k-points) to 3.2 min (1,127 k-points) on 4 vCPUs (Intel Xeon), summing to 7.2 min.", "Together these used 6.9 vCPU-hours.", "These runs were for 4 cuts of its faces together."]}}